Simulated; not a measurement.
{"formula": "Ba2MgGa2", "space_group": "C2/m", "property": "orbital make-up of the electronic states", "method": {"name": "r²SCAN, with Löwdin's projections of the states", "program": "our DFT code", "known_error": "In our tests on 61 crystals, our DFT code and VASP agreed within 0.05 eV on a centre and 1 point on a share nine times in ten, but another choice of orbitals often changes a share by 10 to 60% of itself, and typically moves a centre by 0.1 eV, or by 0.3 for an early metal's d and 0.7 for a metal's p."}, "notes": ["Our DFT code projects the states on free atoms' orbitals, made orthogonal by Löwdin's method, and our own script averages over energy, so counts and shares are approximate.", "A shell's centre is the mean energy of the middle 80% of its filled states, over all its element's atoms, and its marks are the means around their 10% and 90% points. Its count includes its share of the bonds, so a formally empty shell has one too.", "Energies are from the Fermi level, and states are counted down to −17 eV. A shell may have gaps between its marks, so its centre is a mean and needn't be a level. Weight in a distant band can pull a mark far out, and the centre too.", "Densities of states are of both spins, and are converged to about 5%, except beside narrow peaks and in dips. Those at the Fermi level are averaged over about 0.1 eV, so beside a steep edge they take in its tail.", "The rest of the states lies in shells that aren't named, such as most elements' outer s, or in no orbital, as between the atoms. Most metals' empty p shells aren't projected on, so their neighbours' counts and shares take in part of that weight.", "The empty d shell of Ba is projected on for the shares, and not for the counts.", "The d shell of Ba is wide enough to take in part of the neighbours' states, so its weight at the Fermi level can be too high.", "These states are calculated without spin–orbit coupling, which would split Ba 5p."], "structure": {"cell": {"a": 11.487, "b": 5.248, "c": 11.677, "beta": 115.58}, "sites": [["Ba", "4i", 0.0919, 0, 0.3811], ["Ba", "4i", 0.3121, 0, 0.8266], ["Mg", "4i", 0.3589, 0, 0.1374], ["Ga", "4i", 0.0778, 0, 0.9478], ["Ga", "4i", 0.4023, 0, 0.3983]], "relaxed_in": "r²SCAN", "starting_structure": "a calculated one from the Alexandria database"}, "values": {"filled_shells": {"Ba 5p": {"electrons_per_atom": 6.0, "centre_eV": -14.07, "lower_mark_eV": -14.4, "upper_mark_eV": -13.9}, "Ga 4s": {"electrons_per_atom": 1.5, "centre_eV": -5.9, "lower_mark_eV": -7.1, "upper_mark_eV": -3.2}, "Ga 4p": {"electrons_per_atom": 3.1, "centre_eV": -1.46, "lower_mark_eV": -5.2, "upper_mark_eV": -0.3}}, "states_at_the_fermi_level_per_eV_per_atom": 0.67, "mean_states_per_eV_per_atom_in_ranges_from_the_fermi_level": {"−1.5 to 0 eV": 0.7, "−0.3 to 0 eV": 0.65, "0 to 0.3 eV": 0.58, "0 to 1.5 eV": 0.57}, "shares_at_the_fermi_level_percent": {"Ba 5d": 45, "Ga 4p": 44, "Ga 4s": 1, "the rest": 10}, "states_at_the_fermi_level_per_eV_per_atom_of_its_element": {"Ba 5d": 0.75, "Ga 4s": 0.024, "Ga 4p": 0.74}}, "ground_state": {"method": "r²SCAN", "program": "our DFT code", "energy_above_hull_meV_per_atom": 39, "magnetic_order": "none"}, "notes_on_the_results": {"notes": ["Within 1.5 eV of the Fermi level the density of states, per eV and atom and averaged over about 0.1 eV, is highest (1.00) at −0.75 eV. It stays above half of that from −1.38 to −0.38 eV. Within 1.5 eV of the Fermi level it is lowest (0.25) at +0.70 eV."]}, "run_times": {"this_property": ["Our DFT code, r²SCAN single point with density of states, 2 runs (10 atoms, 8×8×8 k-mesh, 14×14×14 k-mesh for the density of states): 1.7 min each on 16 vCPUs (AMD EPYC).", "Of these, the runs added for the analysis of the shells (methods run: r²SCAN) used 27 vCPU-minutes.", "Of these, the runs added for the analysis of the Fermi level (methods run: r²SCAN) used 28 vCPU-minutes.", "A calculation may also rest on runs that weren't added for it."]}}